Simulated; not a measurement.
{"material": "amorphous La₀.₈Si₀.₂O₀.₉₇N₀.₄₂ on 4H-SiC", "family": "amorphous insulators on GaN and silicon carbide", "design": {"channel": "4H-SiC", "host": "La", "guest": "Si", "share": 0.2, "nitrogen": 0.3}, "what": "one cell of amorphous La₀.₈Si₀.₂O₀.₉₇N₀.₄₂", "formula": "La33N17O40Si8", "method": "Quenched from the melt with the learned potential PET-MAD, which also gave the vibrations, and relaxed with its cell in r²SCAN (our DFT code). The gap with vibrations is from one snapshot, so its difference from the gap at rest is noisy. A gap is at Γ. It passes over one filled level for every 20 anions, and up to as many empty ones that are spread over fewer than ten atoms. The optical permittivity is from r²SCAN in VASP.", "check_against_measurements": {"summary": "Barriers for holes were compared with 18 photoemission values from three groups, mostly of simple oxides on GaN. A change of insulator within one group's values was 0.63 eV off, against 1.03 eV for predicting no change, but among the metal oxides alone it was hardly better than predicting no change. Barriers for electrons failed the same check (1.6 eV off, no better than no change), and oxynitrides, the interface's own dipole and the other properties are unchecked.", "properties": {"barrier for holes": {"bar": "missed, with an error in a change of 0.63 eV, where 0.5 was allowed and predicting no change gives 1.03", "least_change_taken_as_resolved": "0.65 eV"}}, "failed": {"barrier for electrons": "an error in a change of 1.63 eV, against a bar of 0.50 and 1.60 for predicting no change"}}, "known_limit": "Against 12 measured cases on GaN and SiC, ten of this method's conduction edges were within about 0.8 eV, as often high as low. MgO's was about 3 eV too low, and that of an oxide of Al and Ti 1.5 eV too high. So a change in the barrier for electrons between insulators was no better than predicting none.", "caveats": ["By our own rule, a cell is partly crystallised if its cations' strongest Bragg peak is over half a perfect crystal's. Glassy ones have 0.15 to 0.4 of it, and some lie between.", "The hybrid's gaps of these glasses can miss those of real films by about 2 eV either way. Silica's is 9.9 eV against a measured 8.9 (Afanas'ev and Stesmans, 2000), and MgO's barriers on GaN are 2.3 eV for holes and 0.1 for electrons, against a measured 1.2 and 2.8 (Supardan and colleagues, 2019)."], "quench_ps": 13.8, "partly_crystallised": false, "density_g_cm3": 5.642, "optical_permittivity_zz": 4.608, "gap_ev": {"r2scan": 2.681, "hse06": 3.45, "dielectric_dependent_pbe0": 3.939, "dielectric_dependent_pbe0_with_vibrations": 3.737}, "cations": {"La": {"anions_around": 6.182, "median_bond_angstrom": 2.501}, "Si": {"anions_around": 4.0, "median_bond_angstrom": 1.684}}, "largest_force_left_ev_angstrom": 0.039, "structure_from_learned_potential": {"lattice_angstrom": [[11.854, 0.0, 0.0], [0.0, 11.854, 0.0], [0.0, 0.0, 11.854]], "sites_fractional": [["O", 0.6028, 0.1817, 0.4975], ["La", 0.313, 0.1272, 0.1459], ["La", 0.5189, 0.956, 0.9869], ["N", 0.6851, 0.0022, 0.8568], ["La", 0.768, 0.2932, 0.5218], ["La", 0.1311, 0.8137, 0.7306], ["O", 0.916, 0.5922, 0.7758], ["O", 0.8476, 0.7373, 0.2088], ["La", 0.3177, 0.1207, 0.7825], ["O", 0.987, 0.5355, 0.9832], ["O", 0.1978, 0.1751, 0.5632], ["O", 0.6697, 0.9227, 0.1602], ["N", 0.6217, 0.3381, 0.9395], ["N", 0.1179, 0.6807, 0.5414], ["Si", 0.2559, 0.7164, 0.5263], ["La", 0.2927, 0.6921, 0.999], ["O", 0.3433, 0.6529, 0.6217], ["O", 0.7729, 0.1641, 0.1552], ["O", 0.1774, 0.8785, 0.1012], ["La", 0.0001, 0.0739, 0.6673], ["Si", 0.1537, 0.2917, 0.6205], ["La", 0.6647, 0.7236, 0.1403], ["N", 0.3768, 0.189, 0.3613], ["N", 0.3854, 0.5441, 0.9025], ["O", 0.7208, 0.336, 0.3042], ["Si", 0.6061, 0.3574, 0.7937], ["O", 0.7227, 0.5268, 0.1372], ["O", 0.2675, 0.8504, 0.5745], ["O", 0.1552, 0.0016, 0.7935], ["La", 0.8474, 0.9578, 0.2042], ["N", 0.2002, 0.3329, 0.2714], ["La", 0.9656, 0.8113, 0.4606], ["O", 0.2462, 0.9455, 0.3027], ["La", 0.5664, 0.4308, 0.222], ["N", 0.0121, 0.2909, 0.6397], ["O", 0.0196, 0.5575, 0.2519], ["O", 0.7906, 0.9385, 0.4066], ["La", 0.4916, 0.5957, 0.4609], ["La", 0.5387, 0.6648, 0.8503], ["O", 0.4522, 0.0014, 0.1773], ["Si", 0.8187, 0.2466, 0.2573], ["La", 0.8254, 0.8638, 0.8624], ["La", 0.0277, 0.3124, 0.8491], ["O", 0.5913, 0.6965, 0.644], ["La", 0.3134, 0.4818, 0.7349], ["La", 0.5803, 0.0575, 0.326], ["O", 0.8433, 0.6686, 0.4785], ["La", 0.071, 0.3873, 0.1214], ["O", 0.5567, 0.6342, 0.286], ["O", 0.113, 0.5079, 0.7946], ["La", 0.0207, 0.513, 0.5992], ["Si", 0.858, 0.0474, 0.4572], ["O", 0.9424, 0.122, 0.8595], ["N", 0.4798, 0.9227, 0.4207], ["N", 0.9983, 0.0209, 0.4724], ["N", 0.4055, 0.4316, 0.3689], ["La", 0.7763, 0.4939, 0.9544], ["La", 0.4599, 0.301, 0.5236], ["O", 0.4378, 0.8323, 0.8242], ["La", 0.4644, 0.8463, 0.6258], ["N", 0.8426, 0.1586, 0.3693], ["O", 0.6542, 0.4905, 0.7795], ["La", 0.0767, 0.0373, 0.9782], ["O", 0.7148, 0.7082, 0.9368], ["La", 0.6332, 0.0899, 0.6843], ["O", 0.952, 0.8732, 0.6962], ["La", 0.4071, 0.8194, 0.2655], ["La", 0.2081, 0.5395, 0.3313], ["Si", 0.1372, 0.9313, 0.2233], ["La", 0.0207, 0.7116, 0.1154], ["La", 0.0594, 0.1983, 0.3607], ["La", 0.8453, 0.5332, 0.3122], ["N", 0.3923, 0.1175, 0.96], ["O", 0.8091, 0.0869, 0.5839], ["N", 0.4723, 0.3302, 0.7432], ["Si", 0.345, 0.3178, 0.294], ["La", 0.4249, 0.3326, 0.964], ["O", 0.1342, 0.2302, 0.9955], ["N", 0.0902, 0.7182, 0.8999], ["La", 0.7437, 0.5825, 0.6204], ["N", 0.4136, 0.3125, 0.1617], ["N", 0.9409, 0.3177, 0.2404], ["O", 0.2169, 0.2946, 0.7474], ["O", 0.4723, 0.7657, 0.0615], ["La", 0.311, 0.0312, 0.4692], ["O", 0.0389, 0.8516, 0.2711], ["O", 0.2125, 0.6137, 0.148], ["O", 0.879, 0.3319, 0.9666], ["O", 0.4392, 0.0473, 0.6484], ["Si", 0.0277, 0.5953, 0.8638], ["O", 0.702, 0.2709, 0.7334], ["O", 0.6182, 0.4476, 0.5242], ["La", 0.759, 0.1799, 0.9538], ["O", 0.1962, 0.4086, 0.5586], ["O", 0.8693, 0.4517, 0.4977], ["N", 0.3195, 0.6926, 0.4016], ["O", 0.0887, 0.0598, 0.1976], ["O", 0.9231, 0.9169, 0.0234]]}, "structure_after_r2scan": {"lattice_angstrom": [[12.143, 0.266, 0.023], [0.266, 11.607, 0.029], [0.023, 0.029, 11.881]], "sites_fractional": [["O", 0.5934, 0.187, 0.4758], ["La", 0.2952, 0.1383, 0.1313], ["La", 0.5158, 0.9579, 0.9927], ["N", 0.6878, 0.0101, 0.85], ["La", 0.7493, 0.3003, 0.4938], ["La", 0.1192, 0.7994, 0.7441], ["O", 0.9145, 0.6105, 0.7796], ["O", 0.8299, 0.7127, 0.2093], ["La", 0.3197, 0.068, 0.7914], ["O", 0.967, 0.5334, 0.9876], ["O", 0.2272, 0.1518, 0.5951], ["O", 0.6429, 0.9262, 0.1712], ["N", 0.6044, 0.3529, 0.8925], ["N", 0.1462, 0.6559, 0.5662], ["Si", 0.2719, 0.7151, 0.5571], ["La", 0.2885, 0.6959, 0.0164], ["O", 0.3538, 0.6796, 0.6691], ["O", 0.7893, 0.1668, 0.1355], ["O", 0.1587, 0.8688, 0.1077], ["La", 0.9971, 0.0715, 0.6791], ["Si", 0.1766, 0.2725, 0.65], ["La", 0.6505, 0.7159, 0.1364], ["N", 0.3541, 0.1788, 0.3539], ["N", 0.373, 0.5498, 0.9033], ["O", 0.7315, 0.3375, 0.2886], ["Si", 0.6026, 0.3875, 0.7498], ["O", 0.6844, 0.5207, 0.1081], ["O", 0.252, 0.8582, 0.5838], ["O", 0.1392, 0.9858, 0.8181], ["La", 0.8181, 0.9618, 0.2137], ["N", 0.205, 0.3516, 0.2739], ["La", 0.0033, 0.8115, 0.4588], ["O", 0.1999, 0.8511, 0.3344], ["La", 0.5595, 0.4365, 0.2276], ["N", 0.0401, 0.2749, 0.6724], ["O", 0.0387, 0.5681, 0.2483], ["O", 0.8312, 0.9284, 0.4196], ["La", 0.5063, 0.5601, 0.4981], ["La", 0.5119, 0.6819, 0.8359], ["O", 0.4093, 0.9816, 0.1716], ["Si", 0.831, 0.2461, 0.2405], ["La", 0.817, 0.8619, 0.8643], ["La", 0.0326, 0.3069, 0.8671], ["O", 0.595, 0.7279, 0.6299], ["La", 0.2987, 0.4961, 0.7349], ["La", 0.5284, 0.0658, 0.3143], ["O", 0.9082, 0.6421, 0.4896], ["La", 0.0839, 0.4, 0.1287], ["O", 0.5484, 0.6348, 0.2884], ["O", 0.0989, 0.4964, 0.8059], ["La", 0.0245, 0.4971, 0.6007], ["Si", 0.8846, 0.0515, 0.4524], ["O", 0.9333, 0.1118, 0.8699], ["N", 0.441, 0.9359, 0.4187], ["N", 0.0225, 0.0304, 0.4795], ["N", 0.4104, 0.4163, 0.3829], ["La", 0.7613, 0.5059, 0.9312], ["La", 0.4198, 0.2572, 0.5388], ["O", 0.4264, 0.8765, 0.8212], ["La", 0.4564, 0.8684, 0.6031], ["N", 0.8572, 0.1515, 0.3504], ["O", 0.6731, 0.5101, 0.7447], ["La", 0.0544, 0.0252, 0.9931], ["O", 0.6933, 0.718, 0.922], ["La", 0.6481, 0.0845, 0.6681], ["O", 0.9476, 0.8649, 0.6919], ["La", 0.4004, 0.7882, 0.278], ["La", 0.2246, 0.5481, 0.3534], ["Si", 0.1283, 0.9134, 0.2348], ["La", 0.9955, 0.718, 0.1143], ["La", 0.0524, 0.2418, 0.381], ["La", 0.8593, 0.5263, 0.3214], ["N", 0.3979, 0.1235, 0.955], ["O", 0.8242, 0.1035, 0.5698], ["N", 0.4835, 0.4121, 0.6725], ["Si", 0.3465, 0.3172, 0.2947], ["La", 0.4277, 0.3352, 0.955], ["O", 0.1264, 0.2106, 0.0185], ["N", 0.0857, 0.7084, 0.915], ["La", 0.763, 0.6375, 0.6218], ["N", 0.4157, 0.3111, 0.1621], ["N", 0.9444, 0.3248, 0.222], ["O", 0.2495, 0.2846, 0.768], ["O", 0.4698, 0.7588, 0.0378], ["La", 0.2528, 0.0204, 0.4376], ["O", 0.0035, 0.871, 0.258], ["O", 0.2805, 0.6376, 0.1933], ["O", 0.8563, 0.3386, 0.9055], ["O", 0.4601, 0.0746, 0.6529], ["Si", 0.0175, 0.5923, 0.8725], ["O", 0.682, 0.28, 0.6917], ["O", 0.705, 0.5085, 0.4836], ["La", 0.7487, 0.1893, 0.9353], ["O", 0.2062, 0.3825, 0.5685], ["O", 0.9396, 0.3911, 0.4607], ["N", 0.3524, 0.6817, 0.4462], ["O", 0.1387, 0.0525, 0.2415], ["O", 0.9015, 0.9032, 0.0355]]}, "run_times": ["r²SCAN and HSE06 on the channel's crystal in our DFT code (8 atoms): 8 s on 16 vCPUs (Intel Xeon).", "melt, quench and vibrations of the glass with PET-MAD, 6 runs (98 atoms): 1,778 to 2,466 s each on 4 vCPUs (AMD EPYC).", "r²SCAN relaxation of the glass in our DFT code, 6 runs (98 atoms): 191 to 949 s each on 16 vCPUs (AMD EPYC, Intel Xeon).", "levels of the glass in our DFT code, once with HSE06 and twice with dielectric-dependent PBE0, 6 runs (98 atoms): 305 to 619 s each on 16 vCPUs (AMD EPYC, Intel Xeon).", "melt and quench of the insulator on the channel with PET-MAD, 10 runs (274 atoms): 828 to 1,574 s each on 16 vCPUs (AMD EPYC).", "r²SCAN relaxation of the stack in our DFT code, 10 runs (370 atoms): 290 to 992 s each on 16 vCPUs (Intel Xeon)."]}